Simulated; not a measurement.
{"formula": "Ca2SiB2O7", "space_group": "P-42_1m", "property": "relaxed structure and formation energy", "method": {"name": "r²SCAN", "program": "dft", "known_error": "On oxides and halides in our tests, it missed measured formation enthalpies by 0.07 eV per atom and volumes by 1% on average. Its competing phases and elements may have used any of our builds. Put on one zero, their energies agreed within 0.13 meV per atom in nine of ten, but about one magnetic run in fifty ended in another state."}, "notes": ["A learned potential took the relaxation's first steps, and DFT finished it. No distortion of lower symmetry was looked for, except any that an order of spins or orbitals brings, so the crystal may be unstable against one.", "The hull is built from a list of measured and predicted phases of these elements, in the same method. Most of those were relaxed by a learned potential and then loosely by DFT, which in a few left the potential's cell as it was.", "A label such as O1 counts that element's sites, in the structure's order.", "Our list of phases has no other structure of this formula, so none was compared.", "The gap in r²SCAN is typically 20 to 30% too narrow, by our tests."], "structure": {"cell": {"a": 7.103, "c": 4.806}, "sites": [["Ca", "4e", 0.1604, 0.6604, 0.4895], ["Si", "2a", 0, 0, 0], ["B", "4e", 0.3671, 0.8671, 0.0381], ["O", "2c", 0, 0.5, 0.8413], ["O", "4e", 0.3559, 0.8559, 0.7513], ["O", "8f", 0.0788, 0.1763, 0.813]], "relaxed_in": "r²SCAN", "before_relaxation": {"source": "a measured one from the Crystallography Open Database", "space_group": "P-42_1m", "cell": {"a": 7.125, "c": 4.818}, "sites": [["Ca", "4e", 0.1616, 0.6616, 0.492], ["Si", "2a", 0, 0, 0], ["B", "4e", 0.3592, 0.8592, 0.053], ["O", "2c", 0, 0.5, 0.854], ["O", "4e", 0.3576, 0.8576, 0.7483], ["O", "8f", 0.0782, 0.1777, 0.8105]]}}, "values": {"formation_energy_eV_per_atom": -3.078, "energy_above_hull_meV_per_atom": 0, "cohesive_energy_eV_per_atom": 6.5, "band_gap_eV": 6.61, "gap_is_direct": false, "least_direct_gap_eV": 6.75, "density_g_per_cm3": 3.31, "volume_Å3_per_atom": 10.1, "magnetic_order": "none", "dimensions_of_bonding": 3, "is_polar": false, "nearest_neighbours_Å": {"B–O": 1.38, "Si–O": 1.64, "Ca–O": 2.33}, "neighbours": {"Ca": "8 O at 2.33 to 2.58 Å", "Si": "4 O at 1.64 Å [SiO₄ tetrahedron, angles 107 to 114°]", "B": "4 O (1 at 1.38, 1 at 1.46 and 2 at 1.58 Å)", "O1": "2 B at 1.46 Å (133° apart) and 2 Ca at 2.34 Å", "O2": "1 B at 1.38 Å and 3 Ca (1 at 2.33 and 2 at 2.46 Å)", "O3": "1 B at 1.58 Å, 1 Si at 1.64 Å (B–O–Si 119°) and 2 Ca at 2.36 and 2.58 Å"}, "shortest_distances_of_other_pairs_Å": {"Ca–Ca": 3.22, "Ca–Si": 3.56}, "lowest_mixture_of_other_formulas": [{"formula": "CaB2O4", "space_group": "Pccn", "share_of_atoms": 0.583, "formation_energy_eV_per_atom": -2.935, "structure_is_from": "the Materials Project"}, {"formula": "CaSiO3", "space_group": "P-1", "share_of_atoms": 0.417, "formation_energy_eV_per_atom": -3.277, "structure_is_from": "the Materials Project"}], "energy_above_that_mixture_meV_per_atom": -1}, "measured": ["Measured at an unlisted temperature: a = 7.125 Å and c = 4.818 Å (Giuli et al., American Mineralogist 85, 1512, 2000; COD 9002500). The relaxed volume is 0.9% smaller. In the measured cell, the relaxed fractional coordinates put every atom within 0.11 Å of its measured place. One Ca atom's nearest B in the measured crystal lies at 2.90 Å, and in the relaxed one those two lie 3.00 Å apart. Either the calculation or the measurement may be at fault, since published coordinates are often much less sure than the cell.", "Measured: volume 10.19 Å³/atom (diffraction)."], "notes_on_the_results": {"notes": ["Through its 8 O, Ca shares a face with 1 Ca, edges with 4 Ca and 3 B, and corners with 4 Si and 3 B. Through its 4 O, Si shares corners with 8 Ca and 4 B. Through its 4 O, B shares edges with 3 Ca, and corners with 3 Ca, 2 Si and 1 B (B–O–B 133°).", "The formation energy is relative to fcc Ca, diamond Si, α-rhombohedral B and O₂ molecules.", "The relaxed crystal is itself among the listed phases, one from the Materials Project, and the Materials Project or the COD lists a sample in its space group.", "No moments survive from a start with parallel spins.", "The band gap is indirect, from M to Γ. The least direct gap lies at Γ."]}, "run_times": {"relaxation_and_ground_state": ["The learned potential PET-MAD, first guess at the structure, which DFT may not use (24 atoms): 24 s on 4 vCPUs (Intel Xeon).", "r²SCAN single point, 2 runs (24 atoms): 17 s (48 k-points, spin-polarised) and 17 s (160 k-points) on 4 vCPUs (AMD EPYC).", "r²SCAN relaxation (24 atoms, 48 k-points, 6 steps): 17 s on 4 vCPUs (AMD EPYC).", "r²SCAN single point with band energies, 2 runs (24 atoms, 48 k-points): 12 s (bands at 9 k-points) and 19 s (bands at 33 k-points) on 4 vCPUs (AMD EPYC).", "Together these used 7.1 vCPU-minutes."]}}